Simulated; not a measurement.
{"property": "adsorption energy", "adsorbate": "Pt(PF3)4", "adsorbate_name": "tetrakis(trifluorophosphine)platinum", "adsorbate_formula": "F12P4Pt", "surface": "α-cristobalite SiO₂(101) with 4.9 single silanols per nm²", "series": ["Adsorption of Pt(PF3)4 on the metals, nitrides and oxides that meet in selective deposition, changing the surface"], "definition": "The energy of the slab with one adsorbate, less those of the relaxed clean slab and the free adsorbate, so that a negative one means binding. It has no zero-point, thermal or spin–orbit term.", "method": "Plane-wave PAW DFT, with a dipole correction and Gaussian smearing of 0.01 eV, extrapolated to none. r²SCAN+rVV10 relaxed the slabs at a cutoff of 570 eV with the Γ point. rev-vdW-DF2, RPBE-D3, HSE06-D3 and ωB97M-V are self-consistent single points on those structures, at 510 eV (570 for ωB97M-V). D3 is the dftd3 library's, with zero damping for RPBE and Becke–Johnson damping for HSE06. The free adsorbate is in a box, at Γ, relaxed from a conformer that the learned potential OrbMol chose. The DFT code's cutoffs are the middle of a smooth edge, and its single points have its search for lower electronic states. The slab's runs have no spin, and that with the adsorbate was tested for a magnetic state.", "slab": "The slab was cut from the bulk crystal, with two sheets of tetrahedra. Its lowest layers are held at the bulk's places, and their cut bonds are capped with H. Its top was annealed with the learned potential PET-MAD-S 1.6, and r²SCAN+rVV10 then chose among several forms. Its cell has 64 O, 32 Si and 16 H, and one adsorbate on one side, which is 0.61 per nm².", "search": "The learned potential PET-MAD with D3 and another learned potential proposed poses from 240 starts and 48 further moves. DFT took a few steps in 10 trials, and went on to relax 4. The search was for the whole molecule, and didn't look for its reactions, whose products may lie much lower. Starts were put in contact, so a barrier may lie between the gas and a structure here.", "known_errors": "Against 14 measured energies of small molecules on hydroxylated silica, r²SCAN+rVV10 failed our check. It missed them by 0.51 eV on average (95% of their mean), mostly binding too strongly, and changes between like cases by 0.30 eV (326%). The other methods' errors in the energies were 83% in rev-vdW-DF2, 78% in RPBE-D3, 101% in HSE06-D3 and 93% in ωB97M-V. All but one of those cases set a powder against the best site of a small patch of glass, which has deep hollows and strained Si. They leave out additions across a Si–O bond, by a rule made after the first results. On quartz, the one crystal, r²SCAN+rVV10's error was 5%. None of those adsorbates had F or P or Pt. In 76 adsorptions of molecules on silicon and, less often, its oxide and nitride, mostly weak ones, the mean differences from our values corrected to CCSD(T) were 8% (0.05 eV) for r²SCAN+rVV10, 10% for rev-vdW-DF2, 12% for ωB97M-V, 15% for RPBE-D3 and 17% for HSE06-D3. In 70 random cases, two searches that were at least as thorough as this one differed by over 0.05 eV in five (by up to 1.2 eV, or about 50%), and in a sixth only one of them found a minimum with the molecule whole. So a lower structure is missed in a few per cent or more. In 25 cases, 1.3 to 2 times the area moved the energy by 0.02 eV on average (1%), and 0.19 at most. In 27 cases on nine crystalline faces, a slab half as thick again moved it by 0.01 eV on average (1%) and 0.08 at most, but on rutile TiO₂(110) the thickness moved it by up to 0.3 eV (12%).", "adsorption_energy_eV": {"r²SCAN+rVV10": -0.73, "rev-vdW-DF2": -0.53, "RPBE-D3": -0.57, "HSE06-D3": -0.72, "ωB97M-V": -0.73}, "agreement": "The 5 functionals agree on the sign. They span 0.20 eV, or 27% of r²SCAN+rVV10's value.", "log10_of_the_desorption_rate_per_s": {"about": "Only an estimate, which takes the binding energy for the barrier. Its prefactor of 1e16 per second is assumed, and could be off by two or three powers of ten. Each 0.1 eV of error in the energy is about another, and r²SCAN+rVV10 mostly binds too strongly, so the true rate is probably higher, and may lie outside the range. A reaction may come first.", "150 °C": {"r²SCAN+rVV10": 7, "range_over_the_functionals": [7, 10]}, "300 °C": {"r²SCAN+rVV10": 10, "range_over_the_functionals": [10, 11]}}, "in_r²SCAN+rVV10": {"geometry": {"about": "A bond here is a distance within 0.4 Å of the sum of two covalent radii, or 0.3 Å with H.", "binding": "No atom of it is within bonding distance of the surface. It accepts 1 hydrogen bond.", "hydrogen_bonds_ang": [{"surface O–H···F": 2.17}], "height_of_its_lowest_F_over_the_outermost_O_ang": 0.8, "its_most_changed_bonds_free_and_adsorbed_ang": {"P–F": [[1.558, 1.575], [1.558, 1.564], [1.558, 1.561], [1.558, 1.556]]}, "largest_move_in_the_slab_but_for_H_ang": {"O": 0.14}, "shortest_distance_to_its_periodic_images_ang": 6.9}, "parts_of_the_energy_eV": {"straining_the_slab": 0.03, "straining_the_adsorbate": 0.03, "joining_the_two_in_those_shapes": -0.79}, "rVV10's_term_within_the_whole_eV": -0.47, "bader_charges_e": {"net_on_the_adsorbate's_atoms": -0.02, "at_its_closest_bonds_before_and_after": {"surface H (which had bonds to 1 O)": [0.62, 0.63], "adsorbate F (which had bonds to 1 P)": [-0.82, -0.83]}}, "dipole_of_the_free_adsorbate_debye": 0.0, "shift_of_the_vacuum_level_on_adsorption_eV": 0.01, "other_relaxed_structures": [{"binding": "No atom of it is within bonding distance of the surface, and it has no ordinary hydrogen bond.", "energy_from_the_same_zero_eV": -0.67}], "structure": {"about": "In Å, from the slab's nearest atom, with z along the outward normal.", "cell_ang": [[12.857, 0.0, 0.0], [-2.052, 12.692, 0.0], [0.0, 0.0, 29.0]], "adsorbate": ["Pt 4.50 -1.14 2.62", "F 6.08 -1.68 5.44", "P 5.00 -0.79 4.75", "F 3.88 -0.92 5.83", "F 5.55 0.60 5.19", "F 1.37 -1.36 3.57", "P 2.35 -1.63 2.38", "F 1.51 -0.91 1.26", "F 1.88 -3.09 2.07", "F 5.13 2.05 2.17", "P 4.91 0.70 1.43", "F 6.18 0.75 0.52", "F 3.85 1.17 0.39", "F 6.85 -3.44 2.62", "P 5.70 -2.82 1.78", "F 4.96 -4.15 1.42", "F 6.47 -2.62 0.45"], "nearest_atoms_of_the_slab": ["H 0.00 0.00 0.00", "H 3.41 -3.64 -0.44", "H 4.51 -5.94 -0.37", "H 0.75 -2.90 -0.30", "O 3.23 -2.69 -0.46", "H 6.31 3.52 -0.43", "O 5.93 1.48 -2.34", "O 5.39 3.54 -0.73", "O 4.77 -0.88 -1.73", "O -0.58 0.67 -0.37", "O 3.62 -5.89 -0.76", "O 6.88 -5.76 -0.40", "O 5.88 -4.19 -2.17", "O 3.57 2.51 -2.40", "O 9.10 0.35 -0.71", "O -0.14 -2.87 -0.68", "O 8.47 -4.03 -1.73", "Si 5.83 -0.09 -2.68", "Si 5.12 2.87 -2.19", "Si 7.21 -5.04 -1.82", "O 7.30 -0.69 -2.40", "O 2.18 -1.02 -2.16", "H 8.93 2.89 -0.24", "O 1.04 2.34 -1.72", "H 7.27 -6.62 -0.23", "Si 3.51 -1.89 -1.85"]}}, "orbital_levels_from_the_vacuum_eV": {"about": "A thin slab's edges differ from a thick crystal's, and may be those of either face. An empty level within 1.2 eV of the vacuum is left out.", "r²SCAN+rVV10": {"clean_slab_over_the_whole_zone": {"highest_filled": -8.31, "lowest_empty": -1.59}, "free_adsorbate": {"highest_filled": -7.1, "lowest_empty": -1.21}, "with_the_adsorbate_on_the_mesh": {"highest_filled": -7.07, "lowest_empty": -1.58, "shares_of_those_on_the_adsorbate": [0.97, 0.08]}}, "HSE06": {"clean_slab_over_the_whole_zone": {"highest_filled": -9.17, "lowest_empty": -1.4}, "free_adsorbate": {"highest_filled": -7.69}, "with_the_adsorbate_on_the_mesh": {"highest_filled": -7.64, "lowest_empty": -1.36, "shares_of_those_on_the_adsorbate": [0.99, 0.15]}}}, "runs_below": "They are those on the slab with its adsorbate, and any that ran out of memory. The references' had like inputs, and are left out with their warnings. The first steps were stopped after six on purpose, which the DFT code can call a failure.", "run_times": ["relaxations with a learned potential, and not DFT (129 atoms): 60 s on one shared H100.", "search for poses with the learned potential PET-MAD-S 1.6.0 and D3 (129 atoms): 2,022 s on 16 vCPUs (AMD EPYC).", "r²SCAN+rVV10 first steps from several poses in the DFT code, 3 runs (129 atoms): 324 to 487 s each on 8 vCPUs (AMD EPYC).", "r²SCAN+rVV10 relaxation, 4 runs (129 atoms): 114 to 353 s each on 8 vCPUs (AMD EPYC, Intel Xeon).", "run in the DFT code that needed more memory, 3 runs: 149 to 272 s each on 8 vCPUs (AMD EPYC).", "r²SCAN+rVV10 single point, 3 runs (129 atoms): 100 to 174 s each on 16 vCPUs (AMD EPYC, Intel Xeon).", "rev-vdW-DF2 and RPBE single points (129 atoms): 70 s on 8 vCPUs (AMD EPYC).", "HSE06 single point (129 atoms): 14 s on one H200.", "ωB97M-V single point (129 atoms): 31 s on one H200."]}